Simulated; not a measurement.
{"formula": "Ru2CrGe", "space_group": "Fm-3m", "property": "lattice thermal conductivity", "of": {"temperature_K": 600}, "method": {"name": "the phonons' Boltzmann equation with three-phonon, four-phonon and isotope scattering but none by spins, and wave-like tunnelling between branches, on forces from r²SCAN", "program": "The DFT code, phono3py 4.13 and FourPhonon 1.3, with our own scripts for the force constants", "known_error": "In our test of r²SCAN near 300 K on 44 crystals that are bonded in three dimensions, it lay typically 13% above single crystals' measured values and 50% above polycrystals', and one in ten was off by a factor of 2. None of those was a metal or a magnet, or held hydrogen."}, "notes": ["The conductivity is a mean over directions, for the perfect lattice as it is at 0 K, whether or not that survives to this temperature.", "The force constants were fitted to the forces in 28 randomly displaced supercells, without the long-range forces of Born charges, for which the crystal's gap in r²SCAN is too narrow.", "The strongest bonds set the cubic forces' share, which says little of a loosely held atom.", "The carriers' medians are weighted by the heat that each mode carries, and that of the free path needn't be the product of the other two. These medians follow whichever modes still carry the heat, so more scattering can raise them.", "Branches are counted from the lowest at each wavevector.", "The phonons' mesh has 3,375 wavevectors, and a listed mode's share of the heat is that of all its equivalent wavevectors together. The modes nearest Γ also stand for the longer waves that the mesh misses, so their shares, and those of the lowest frequencies, depend on the mesh. The four-phonon rates are sampled at random, so the lifetime and share of a mode that is scattered mostly that way can be far off.", "Tunnelling between branches is in the conductivity, and is left out of the shares of the heat and of the medians.", "The grains' walls are taken to scatter every phonon.", "The crystal is taken as perfectly ordered, and any mixing of its elements on one kind of site, as in a solid solution, would usually lower the conductivity, and greatly if their masses differ widely.", "The heat capacity and the diffusivity too are the vibrations' alone.", "Wavevectors q are in the reciprocal axes of the conventional cell.", "The remaining notes are on the crystal's structure and ground state.", "r²SCAN can choose the wrong magnetic order, or give one to a crystal that really has none."], "caution": "The crystal's structure or ground state is in some doubt; see the notes after the results.", "structure": {"cell": {"a": 5.964}, "sites": [["Ru", "8c", 0.25, 0.25, 0.25], ["Cr", "4a", 0, 0, 0], ["Ge", "4b", 0.5, 0.5, 0.5]], "relaxed_in": "r²SCAN", "starting_structure": "a calculated one from the Materials Project"}, "values": {"conductivity_W_per_m_K": 13, "isotopically_pure_conductivity_W_per_m_K": 14, "conductivity_in_100_nm_grains_W_per_m_K": 11, "frequency_below_which_heat_is_carried_in_100_nm_grains_cm-1": {"50%": 158, "90%": 219}, "percent_of_heat_by_the_lowest_three_branches_in_100_nm_grains": 56, "lattice_thermal_diffusivity_mm2_per_s": 4.2, "isochoric_heat_capacity_MJ_per_m3_K": 3.06, "heat_carriers": {"median_free_path_nm": 13, "median_speed_km_per_s": 2.4, "median_lifetime_ps": 5.4, "percent_of_heat_capacity_that_carries_half_the_heat": 8.0}, "frequency_below_which_heat_is_carried_cm-1": {"50%": 147, "90%": 215}, "percent_of_heat_by_frequency_cm-1": {"0 to 25": 3, "25 to 50": 8, "50 to 75": 5, "75 to 100": 9, "100 to 125": 14, "125 to 150": 13, "150 to 175": 15, "175 to 200": 16, "200 to 225": 11, "225 to 250": 3, "over 250": 4}, "percent_of_heat_by_branch": {"1": 18, "2": 16, "3": 26, "4": 9, "5": 10, "6": 7, "7 to 12": 13}, "modes_that_carry_the_most_heat": [{"branch": 3, "at": "q = (2/15, 0, 0)", "equivalent_wavevectors": 6, "frequency_cm-1": 48, "speed_km_per_s": 6.2, "lifetime_ps": 27, "percent_of_heat": 1.9}, {"branch": 3, "at": "q = (1/15, 1/15, 1/15)", "equivalent_wavevectors": 8, "frequency_cm-1": 43, "speed_km_per_s": 6.6, "lifetime_ps": 17, "percent_of_heat": 1.9}, {"branch": 3, "at": "q = (1/5, 1/15, 1/15)", "equivalent_wavevectors": 24, "frequency_cm-1": 79, "speed_km_per_s": 6.1, "lifetime_ps": 7.7, "percent_of_heat": 1.6}, {"branch": 3, "at": "q = (1/3, 1/5, 1/15)", "equivalent_wavevectors": 48, "frequency_cm-1": 135, "speed_km_per_s": 5.2, "lifetime_ps": 5.1, "percent_of_heat": 1.3}, {"branch": 2, "at": "q = (1/15, 1/15, 1/15)", "equivalent_wavevectors": 8, "frequency_cm-1": 24, "speed_km_per_s": 3.6, "lifetime_ps": 38, "percent_of_heat": 1.3}, {"branch": 1, "at": "q = (1/15, 1/15, 1/15)", "equivalent_wavevectors": 8, "frequency_cm-1": 24, "speed_km_per_s": 3.6, "lifetime_ps": 38, "percent_of_heat": 1.3}, {"branch": 3, "at": "q = (4/15, 2/15, 0)", "equivalent_wavevectors": 24, "frequency_cm-1": 105, "speed_km_per_s": 5.8, "lifetime_ps": 7.3, "percent_of_heat": 1.2}, {"branch": 3, "at": "q = (2/15, 2/15, 0)", "equivalent_wavevectors": 12, "frequency_cm-1": 69, "speed_km_per_s": 6.3, "lifetime_ps": 9.9, "percent_of_heat": 1.2}], "heat_capacity_weighted_anharmonic_linewidth_percent_of_frequency": 0.67, "cubic_forces_at_classical_thermal_displacements_percent_of_harmonic": 16, "four_phonon_percent_of_heat_carrying_phonons_scattering": 19, "tunnelling_percent_of_conductivity": 2}, "ground_state": {"method": "r²SCAN", "program": "dft", "energy_above_hull_meV_per_atom": 0, "magnetic_order": "antiferromagnetic"}, "notes_on_the_results": {"notes": ["The forces are those of the antiferromagnetic state that was calculated, at 0 K. Its spins then have less symmetry than the crystal, so the fit averages the force constants over their domains, and misses the harmonic forces by 2.4%. Heat that the spins carry is left out, and so is their scattering of phonons. That scattering would lower the lattice's part, above all where the spins are disordered. In our test at 300 K, MnF₂, MnO and MnTe, and NiO and Fe₂O₃ with a U, came out at 0.7 to 1.4 times their measured conductivities, but Cr₂O₃ at 3.4 times.", "The conductivity would be 34% higher without four-phonon scattering, and 2% lower in the relaxation-time approximation.", "Our own correction for the longest sound waves, which phono3py's mesh samples poorly, gives 4% of the conductivity.", "By the fitted force constants, the lowest optical mode at Γ is 219 cm⁻¹, with 77% of its kinetic energy on Ge and 20% on Ru; and the lowest mode of the waves that double the cell, at X, is 136 cm⁻¹, moving the atoms mostly across the wavevector, with 48% of its kinetic energy on Ru and 44% on Ge. A mode can be low because its atoms are heavy, so these shares needn't show which atom is held most loosely.", "A separate calculation of its harmonic spectrum, by frozen waves, found no imaginary mode at its own wavevectors.", "The remaining notes are on the crystal's structure and ground state.", "Calculated moments can open a gap as narrow as this crystal's in one that is really a metal, as r²SCAN's do in TaSe₂, though a real gap may also be wider."]}, "run_times": {"this_property": ["Drawing of randomly displaced supercells: 1 s on 4 vCPUs (Intel Xeon).", "r²SCAN single point, 32 runs (spin-polarised): from 75 s (48 atoms, 32 k-points) to 4.5 min (80 atoms, 60 k-points) on 16 vCPUs (AMD EPYC), summing to 71 min.", "phono3py and FourPhonon, phonon Boltzmann transport with three-phonon scattering and randomly sampled four-phonon processes, after a fit of force constants to given forces (4 atoms, 3,375 three-phonon q-points): 2.2 min on 16 vCPUs (AMD EPYC).", "Together these used 20 vCPU-hours."]}}